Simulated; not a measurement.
{"formula": "CePt2", "space_group": "Fd-3m", "property": "magnetic moments under pressure", "method": {"name": "r²SCAN, from cells of slightly less and more volume with the shape and atoms relaxed, at 0 K", "program": "dft", "known_error": "In our tests of r²SCAN on three strongly magnetic metals, the net moment's fall with pressure was within 12% of the measured one in two of them, but three times too small in YFe₂, and in 29 crystals whose d ln m/d ln V was 1 or more, another meta-GGA found no magnetic order in half, and typically differed by a factor of two in the rest."}, "notes": ["The values leave out spin–orbit coupling.", "The remaining notes are on the crystal's structure and ground state.", "r²SCAN leaves the 4f electron of trivalent Ce at the Fermi level, which can make an insulator a metal. A partly filled 4f shell has several states in r²SCAN, and a calculation can end in one that is up to 0.1 eV per atom above the lowest.", "r²SCAN can give a metal moments that are too large, or that the real one lacks, and can choose the wrong order."], "caution": "Some of these results are doubtful; see the notes after them.", "structure": {"origin_choice": 2, "cell": {"a": 7.761}, "sites": [["Ce", "8a", 0.125, 0.125, 0.125], ["Pt", "16d", 0.5, 0.5, 0.5]], "relaxed_in": "r²SCAN", "starting_structure": "a calculated one from the Materials Project"}, "values": {"log_moment_slope_with_log_volume": 0.52, "hydrostatic_bulk_modulus_GPa": 156}, "ground_state": {"method": "r²SCAN", "program": "dft", "energy_above_hull_meV_per_atom": 0, "magnetic_order": "ferromagnetic"}, "notes_on_the_results": {"notes": ["With 2% less and more volume (steps of 0.02 in ln V), and the shape and atoms relaxed, in the same magnetic order, the pressure changes by +3.27 and −2.97 GPa, which is a bulk modulus of 156 GPa.", "The integral of the spin density's size, which is 0.40 μB per atom, changes by −1.12% when squeezed and by +0.94% when stretched, so d ln m/d ln V is 0.52. The net moment changes by −0.010 and +0.009 μB per formula unit.", "Its elastic constants didn't settle whether the structure is mechanically stable, and these results are for it with its symmetry kept.", "The remaining notes are on the crystal's structure and ground state.", "Spin–orbit coupling takes the ground state's density of states at the Fermi level from 0.45 to 0.65 per eV per atom. So large a change may come from a sharp peak, and is then unreliable."]}, "run_times": {"this_property": ["r²SCAN relaxation in a fixed cell, 4 runs (6 atoms, 9×9×9 k-mesh, spin-polarised, 1 step): 23 to 77 s each on 16 vCPUs (AMD EPYC), summing to 2.7 min."]}}